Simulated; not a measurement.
{"formula": "CuSbS2", "space_group": "Pnma", "property": "relaxed structure and ground state", "method": {"name": "vdW-DF2", "program": "VASP 6.6.1", "in_general": "The crystal is relaxed with density functional theory in VASP, a plane-wave PAW code, using vdW-DF2, a nonlocal van der Waals functional, with spin. DFT starts from a learned potential's guess (PET-MAD or PET-OMat) where that lies near the starting structure, and from the starting structure too where the guess goes far. A few collinear magnetic orders are tried wherever a moment survives, and the relaxation keeps the starting symmetry unless such an order lowers it. All this is at 0 K, for perfectly ordered crystals, without zero-point energy, spin–orbit coupling or a Hubbard U. VASP gives the energies, forces and stresses, and our own optimiser moves the atoms and the cell, with the stress corrected for the finite cutoff."}, "values": {"volume_Å3_per_atom": 24.3, "density_g_per_cm3": 4.26, "formation_energy_eV_per_atom": -0.326, "band_gap_eV": 0.56, "least_direct_gap_eV": 0.56, "magnetic_order": "none"}, "structure": {"cell": {"a": 6.363, "b": 3.971, "c": 15.392}, "sites": [["Cu", "4c", 0.2564, 0.25, 0.1745], ["Sb", "4c", 0.253, 0.25, 0.9273], ["S", "4c", 0.1309, 0.25, 0.3213], ["S", "4c", 0.3673, 0.25, 0.6021]], "relaxed_in": "vdW-DF2", "starting_structure": "a measured one from the Crystallography Open Database", "before_relaxation": {"space_group": "Pnma", "cell": {"a": 6.016, "b": 3.797, "c": 14.499}, "sites": [["Cu", "4c", 0.2463, 0.25, 0.1721], ["Sb", "4c", 0.2755, 0.25, 0.9364], ["S", "4c", 0.131, 0.25, 0.3213], ["S", "4c", 0.376, 0.25, 0.596]]}}, "measured": ["Measured at an unlisted temperature: a = 6.016 Å, b = 3.797 Å and c = 14.499 Å (Razmara et al., Mineralogical Magazine, 1997; COD 9009503). The relaxed volume is 17.4% larger. In the measured cell, the relaxed fractional coordinates put every atom within 0.19 Å of its measured place."], "notes_on_the_results": {"notes": ["Relaxed CuSbS₂: space group Pnma, 16 atoms in the primitive cell, 24.30 Å³ per atom, 4.26 g/cm³", "Neighbours: Cu has 4 S (1 at 2.38, 1 at 2.40 and 2 at 2.41 Å) [CuS₄ tetrahedron]. Sb has 3 S (1 at 2.50 and 2 at 2.67 Å) [SbS₃ trigonal pyramid]. S1 has 2 Cu at 2.38 and 2.40 Å (111° apart) and 2 Sb at 2.67 Å. S2 has 2 Cu at 2.41 Å and 1 Sb at 2.50 Å. The shortest Cu–Sb distance is 3.81 Å, Cu–Cu 3.94 Å and Sb–Sb 3.97 Å.", "The strongest bonds, judged by their lengths, form layers, and the shortest contact between those is Sb–S at 3.43 Å.", "Formation energy: −0.326 eV per atom, from fcc Cu (space group Fm-3m), rhombohedral Sb (space group R-3m) and orthorhombic S₈ (space group Fddd).", "Magnetism: no moments survive from a start with parallel spins.", "Band gap (vdW-DF2): 0.56 eV, direct, at a point near k = (0.14, 0, 0). Here k is in the reciprocal axes of the conventional cell."]}, "run_times": {"this_calculation": ["VASP, vdW-DF2 single point, 2 runs (16 atoms): 76 s (16 k-points, spin-polarised, light settings) and 2.5 min (64 k-points) on 32 vCPUs.", "The learned potential PET-OMat, finite-difference Hessian to precondition DFT's relaxation, 2 runs (16 atoms): 10 to 11 s each on 4 vCPUs (AMD EPYC).", "VASP, vdW-DF2 relaxation, 2 runs (16 atoms): 5.2 min (48 k-points, 3 steps) and 6.5 min (24 k-points, 6 steps) on 32 vCPUs (AMD EPYC).", "VASP, vdW-DF2 single point with band energies (16 atoms, 48 k-points, bands at 105 k-points): 3.5 min on 32 vCPUs (AMD EPYC).", "Together these used 10 vCPU-hours."]}}